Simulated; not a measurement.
{"material": "amorphous Ta₇₂Ga₁₇Hf₁₁ oxide", "nominal_atomic_percent": {"Ga": 5.19, "Hf": 3.36, "O": 69.47, "Ta": 21.98}, "how_its_cells_were_made": "The learned potential PET-MAD-S 1.6 cooled 6 melts of about 100 atoms (starting temperature 4200 to 4400 K) at 93 to 98 K/ps, with its pressure corrected to DFT's, to 45% of their starting temperature, and then to 300 K in a few ps. VASP, in r²SCAN+rVV10 without spin, then relaxed each glass's atoms and volume at 0 K. Springs kept the hot anions from pairing. So fast a quench leaves more disorder than a real glass has, and the composition may really crystallise or unmix.", "cells": 6, "density": {"method": "The volume that VASP's r²SCAN+rVV10 gave after the learned potential's quench.", "known_error": "It was 4% from the measured density (root mean square) in 45 oxide glasses and dense films.", "g_per_cm3": 7.37}, "thermal_conductivity": {"method": "Calculated by the harmonic theory of Allen and Feldman, in r²SCAN+rVV10 without spin, by our plane-wave PAW DFT code. That relaxed each cell's atoms again at its volume, to 0.003 eV/Å, and found its force constants by perturbation theory, at 500 eV and Γ. They were interpolated to 4×4×4 wavevectors, with the long-ranged forces of the Born charges. A mode's diffusivity sums its couplings to the others by the heat flux, and we gave that sum's delta function a Gaussian's standard deviation of 1 to 1.1 meV, which is four spacings of the lower half of the modes. The modes have Bose–Einstein statistics, and the structure is frozen at every temperature. Anharmonicity, the long free paths of sound waves, any electrons' heat and a film's interfaces are left out.", "known_error": "It usually reads low, and it failed its check on films. For about 55 bulk oxide glasses at room temperature, it gave a median 0.8 of the measured value, and 0.65 to 1.1 for eight in ten. About a quarter of those were measured as diffusivities, which we multiplied by our own heat capacities. For 19 oxide and nitride films the median was 0.8 too, but that range was 0.5 to 1.6, and it predicted the changes between one laboratory's films no better than assuming none. In–Zn and In–Ga–Zn oxides read 0.45 to 0.75, and no oxide of Hf or Zr could be checked. Other temperatures are nearly unchecked, and the cold values can be much lower still, as Si₃N₄'s was at 100 K.", "numerical_tests": "In tests on three to fourteen oxide cells each, other k-points, a higher cutoff or HSE06 moved the value at 300 K by under 2%. Twice the atoms moved Al₂O₃'s by 2%, and SiO₂'s by −1 ± 8%. VASP's force constants, with our own sum, agreed within 3% in two cells.", "cautions": ["Some of these results are doubtful; see the notes after them."], "at_300_k_w_per_m_k": 0.69, "its_standard_error_over_the_cells": 0.02, "by_cell_at_300_k_w_per_m_k": {"1": 0.673, "2": 0.699, "3": 0.707, "4": 0.622, "5": 0.755, "6": 0.686}, "thermal_diffusivity_at_300_k_mm2_per_s": 0.308, "by_temperature_w_per_m_k": {"100 K": 0.367, "150 K": 0.488, "200 K": 0.576, "250 K": 0.641, "300 K": 0.69, "400 K": 0.756, "500 K": 0.795, "600 K": 0.819}, "notes_on_the_results": {"cautions": ["In cells 1, 2, 5 and 6, some interpolated modes away from Γ are imaginary, and are left out."]}}, "minimum_thermal_conductivity": {"method": "Cahill and Pohl's formula, for comparison, with the speeds of sound from Voigt's averages of VASP's r²SCAN+rVV10 elastic constants. For those a learned potential proposed how the ions follow a strain.", "known_error": "For about 75 oxides and nitrides, the value at 300 K was a median 1.0 times the measured one, and 0.7 to 1.6 for eight in ten. Such cells' Young's moduli average about a fifth under the measured ones, so the speeds are probably a tenth low.", "longitudinal_and_transverse_speeds_km_per_s": [4.05, 2.22], "at_300_k_w_per_m_k": 0.77, "at_high_temperature_w_per_m_k": 0.83}, "thermodynamics": {"method": "Our harmonic sums over the same r²SCAN+rVV10 modes of our DFT code, at constant volume.", "known_error": "They weren't checked against measurements. They leave out anharmonicity, expansion, the glass transition and the configurational entropy.", "heat_capacity_j_per_g_k": {"100 K": 0.133, "150 K": 0.194, "200 K": 0.241, "250 K": 0.277, "300 K": 0.304, "400 K": 0.34, "500 K": 0.362, "600 K": 0.375}, "vibrational_entropy_at_300_k_j_per_k_and_mole_of_atoms": 20.4, "zero_point_energy_mev_per_atom": 71.5}, "vibrations": {"method": "Our sums over the same harmonic r²SCAN+rVV10 modes and Allen–Feldman diffusivities of our DFT code, with the cells pooled. A participation ratio is 1 where all atoms share a mode's energy equally.", "known_error": "They weren't checked against measurements. In four cells of various glasses, VASP's wavenumbers agreed within about 5 cm⁻¹ (root mean square). So small a cell describes the lowest band poorly, and overstates a localised mode's participation ratio.", "columns": ["per cent of the modes", "their mean diffusivity in mm²/s", "per cent of the conductivity at 300 K", "their mean participation ratio at Γ", "per cent of the infrared intensity at Γ, by the Born charges of every cell"], "by_wavenumber_per_cm": {"0 to 100": [11.0, 0.53, 25.3, 0.26, 0.7], "100 to 200": [18.1, 0.328, 25.0, 0.35, 4.0], "200 to 300": [16.7, 0.272, 17.8, 0.38, 10.8], "300 to 400": [13.2, 0.26, 12.0, 0.34, 15.6], "400 to 500": [11.4, 0.196, 6.8, 0.25, 13.1], "500 to 600": [8.2, 0.19, 4.0, 0.16, 15.6], "600 to 700": [7.5, 0.242, 3.8, 0.19, 19.5], "700 to 800": [5.3, 0.317, 2.8, 0.21, 12.2], "800 to 900": [4.2, 0.322, 1.7, 0.19, 5.0], "900 to 1000": [3.9, 0.186, 0.7, 0.12, 3.0], "1000 to 1100": [0.6, 0.031, 0.0, 0.04, 0.5]}}, "dielectric_response": {"method": "Perturbation theory in r²SCAN+rVV10 by our DFT code, on a shifted 2×2×2 mesh, with the ions' part from the harmonic modes at Γ. One soft mode can dominate that part in a cell, so these are medians over every cell.", "known_error": "These weren't themselves checked against measurements. In 356 oxide cells both constants were a median 2% above those of a method in VASP, whose static constant erred by about 25% against measured oxides. That one was 1.6 to 1.8 times too high for five of nine films with much La or Zr, and only 0.4 to 0.6 of the four highest measured constants, those of Nb₂O₅, SrTa₂O₆, LaLuO₃ and a bismuth borate.", "electronic_dielectric_constant": 4.15, "static_dielectric_constant": 16.7, "mean_born_charges_e": {"Ga": 3.37, "Hf": 5.39, "O": -2.37, "Ta": 5.88}}, "run_times": ["r²SCAN+rVV10 relaxation, perturbation theory with a field and Allen–Feldman sums in our DFT code, 6 runs (98 to 102 atoms): 592 to 790 s each on 16 vCPUs (AMD EPYC)."]}